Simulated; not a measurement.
{"formula": "Sr2PtCu3Ga4", "space_group": "P-4m2", "property": "orbital make-up of the electronic states", "method": {"name": "r²SCAN, with Löwdin's projections of the states", "program": "our DFT code", "known_error": "In our tests on 61 crystals, our DFT code and VASP agreed within 0.05 eV on a centre and 1 point on a share nine times in ten, but another choice of orbitals often changes a share by 10 to 60% of itself, and typically moves a centre by 0.1 eV, or by 0.3 for an early metal's d and 0.7 for a metal's p."}, "notes": ["Our DFT code projects the states on free atoms' orbitals, made orthogonal by Löwdin's method, and our own script averages over energy, so counts and shares are approximate.", "A shell's centre is the mean energy of the middle 80% of its filled states, over all its element's atoms, and its marks are the means around their 10% and 90% points. Its count includes its share of the bonds, so a formally empty shell has one too.", "Energies are from the Fermi level, and states are counted down to −12 eV, or −17 for Ga 4s and Ga 4p. A shell may have gaps between its marks, so its centre is a mean and needn't be a level. Weight in a distant band can pull a mark far out, and the centre too.", "Densities of states are of both spins, and are converged to about 5%, except beside narrow peaks and in dips. Those at the Fermi level are averaged over about 0.1 eV, so beside a steep edge they take in its tail.", "The rest of the states lies in shells that aren't named, such as most elements' outer s, or in no orbital, as between the atoms. Most metals' empty p shells aren't projected on, so their neighbours' counts and shares take in part of that weight.", "The empty d shell of Sr is projected on for the shares, and not for the counts.", "The d shell of Sr is wide enough to take in part of the neighbours' states, so its weight at the Fermi level can be too high.", "These states are calculated without spin–orbit coupling, which would split Pt 5d."], "values": {"filled_shells": {"Pt 5d": {"electrons_per_atom": 9.1, "centre_eV": -3.51, "lower_mark_eV": -5.0, "upper_mark_eV": -2.0}, "Cu 3d": {"electrons_per_atom": 9.7, "centre_eV": -3.17, "lower_mark_eV": -3.9, "upper_mark_eV": -2.5}, "Ga 4s": {"electrons_per_atom": 1.4, "centre_eV": -6.25, "lower_mark_eV": -8.6, "upper_mark_eV": -1.6}, "Ga 4p": {"electrons_per_atom": 2.5, "centre_eV": -2.59, "lower_mark_eV": -6.0, "upper_mark_eV": -0.3}}, "states_at_the_fermi_level_per_eV_per_atom": 0.45, "mean_states_per_eV_per_atom_in_ranges_from_the_fermi_level": {"−1.5 to 0 eV": 0.45, "−0.3 to 0 eV": 0.5, "0 to 0.3 eV": 0.42, "0 to 1.5 eV": 0.38}, "shares_at_the_fermi_level_percent": {"Ga 4p": 50, "Sr 4d": 21, "Cu 3d": 8, "Pt 5d": 7, "Ga 4s": 4, "the rest": 9}, "states_at_the_fermi_level_per_eV_per_atom_of_its_element": {"Sr 4d": 0.47, "Pt 5d": 0.33, "Cu 3d": 0.11, "Ga 4s": 0.049, "Ga 4p": 0.55}}, "structure": {"cell": {"a": 4.25, "c": 10.499}, "sites": [["Sr", "2g", 0, 0.5, 0.2515], ["Pt", "1a", 0, 0, 0], ["Cu", "1b", 0.5, 0.5, 0], ["Cu", "2g", 0, 0.5, 0.6293], ["Ga", "1c", 0.5, 0.5, 0.5], ["Ga", "1d", 0, 0, 0.5], ["Ga", "2g", 0, 0.5, 0.8735]], "relaxed_in": "r²SCAN", "starting_structure": "a calculated one from the Alexandria database"}, "ground_state": {"method": "r²SCAN", "program": "our DFT code", "energy_above_hull_meV_per_atom": 56, "magnetic_order": "none"}, "notes_on_the_results": {"notes": ["Within 1.5 eV of the Fermi level the density of states, per eV and atom and averaged over about 0.1 eV, is highest (0.56) at −0.65 eV. Within 1.5 eV of the Fermi level it is lowest (0.32) at +1.40 eV."]}, "run_times": {"this_property": ["Our DFT code, r²SCAN single point with density of states, 2 runs (10 atoms, 256 k-points, 1,792-point k-mesh for the density of states): 37 to 45 s each on 16 vCPUs (AMD EPYC).", "Of these, the runs added for the analysis of the shells (methods run: r²SCAN) used 9.9 vCPU-minutes.", "Of these, the runs added for the analysis of the Fermi level (methods run: r²SCAN) used 12 vCPU-minutes.", "A calculation may also rest on runs that weren't added for it."]}}